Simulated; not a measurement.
{"material": "amorphous Ge₁₄Se₇₅Te₁₁", "family": "selector and phase-change alloys", "design": {"base": "Se", "second": "Ge", "second_percent": 14, "third": "Te", "third_percent": 11, "fourth": null, "fourth_percent": 0}, "nominal_atomic_percent": {"Ge": 14.0, "Se": 75.0, "Te": 11.0}, "method": "One cell of this glass, which learned potentials quenched from the melt and DFT then relaxed. One cell's values scatter about the glass's. The melts were cooled under a load, which was chosen to bring six trial glasses near their measured densities. So fast a quench leaves more disorder than a real glass has, and the composition may really crystallise or unmix. VASP then calculated the cells in r²SCAN+rVV10 at one k-point, without spin. A cell counts as relaxed if no force is over 0.15 eV/Å. A learned potential proposes how the ions follow a strain or a field, and directions in which it slides are pinned. That can leave one cell's modulus a fifth too high. The moduli are Voigt's averages, an upper bound. Neighbours are counted within 0.4 Å of the sum of their covalent radii but not across four-membered rings, and their means are over the atoms. The mean bond length averages each kind of bond's median. The formation energy is from the elements' crystals and molecules, whose runs had their own cutoff and k-meshes, with no correction. The electrons' responses are plain r²SCAN's. The spectrum is of independent electrons on a finer mesh, with the empty bands raised by HSE06's shift. Tauc's line is fitted where α is 100,000 to 400,000 per cm. The index is at 1550 nm, from that spectrum alone. The index leaves out the defects' absorption, below the Tauc gap or under 0.25 eV in r²SCAN. A nearly gapless cell's index can be a fifth from the others'.", "check_against_measurements": {"summary": "Against measurements on chalcogenide films and glasses, this method's mean error, and its root-mean-square error in a change, were: density 3% low and 4% (32 cases, and 1 with no value); Young's modulus 14% low and 20% (32 cases); index 7% high and 11% (18 cases); dielectric constant κ 4% high and 24% (8 cases, and 2 with no value); Tauc gap 22% low and 29% (27 cases). Over amorphous materials of all sorts, they were 1% high and 2% for 50 bond lengths, and 1% high and 13% for 53 coordination numbers. Between like materials the Tauc gap did no better than predicting no change. There were too few cases to judge dielectric constant κ. No formation energy or thermal conductivity was compared.", "properties": {"density": {"bar": "met", "least_change_taken_as_resolved": "10%"}, "Young's modulus": {"bar": "missed, with an error in a change of 20%, against a bar of 13% and 44% for predicting no change", "least_change_taken_as_resolved": "22%"}, "refractive index": {"bar": "missed, with an error in a change of 11%, against a bar of 3.5% and 22% for predicting no change", "least_change_taken_as_resolved": "13%"}, "mean bond length": {"bar": "missed, with an error in a change of 2.7% among films, against a bar of 2% and 22% for predicting no change", "least_change_taken_as_resolved": "4%"}, "mean coordination number": {"bar": "missed, with an error in a change of 13% (15% among films), against a bar of 10% and 69% for predicting no change", "least_change_taken_as_resolved": "17%"}}, "failed": {"Tauc gap, between like materials": "an error in a change of 29%, against a bar of 9% and 24% for predicting no change"}}, "atoms_in_the_cell": {"Ge": 14, "Se": 75, "Te": 11}, "density_g_per_cm3": 4.43, "youngs_modulus_gpa": 14.098, "mean_coordination": 2.3, "mean_bond_length_angstrom": 2.42, "formation_energy_ev_per_atom": -0.04, "static_dielectric_constant": 11.415, "refractive_index": 2.75, "tauc_gap_ev": 1.356, "bulk_modulus_gpa": 12.431, "shear_modulus_gpa": 5.377, "electronic_dielectric_constant": 7.84, "hse06_gap_between_levels_at_gamma_ev": 1.347, "failures": [], "structure_from_the_learned_potential": {"cubic_cell_side_angstrom": 14.659, "positions_angstrom": {"Ge": [[8.109, 9.953, 2.22], [7.836, 6.623, 3.65], [14.456, 7.014, 9.277], [5.246, 13.361, 6.209], [11.631, 14.406, 5.354], [2.4, 5.885, 0.878], [6.56, 11.919, 3.824], [8.471, 5.083, 0.438], [0.317, 0.665, 6.349], [3.335, 12.94, 12.395], [13.312, 9.815, 9.475], [1.952, 8.896, 0.219], [3.49, 3.074, 1.512], [12.105, 10.698, 14.657]], "Se": [[1.123, 5.955, 7.559], [5.917, 0.466, 7.662], [5.542, 14.327, 0.343], [11.917, 7.091, 4.126], [2.629, 0.807, 1.536], [11.559, 4.296, 8.813], [2.845, 9.647, 12.811], [8.549, 12.95, 11.28], [12.83, 9.163, 12.987], [13.629, 1.013, 11.301], [2.499, 4.725, 2.939], [7.791, 14.25, 14.397], [2.073, 5.907, 11.396], [4.62, 12.262, 14.3], [7.092, 6.772, 1.385], [1.227, 10.838, 1.368], [10.585, 13.344, 10.003], [12.549, 2.921, 0.105], [9.387, 4.035, 9.899], [12.288, 7.795, 8.708], [8.776, 9.578, 11.104], [5.743, 10.126, 2.509], [0.8, 9.005, 10.029], [12.198, 10.802, 11.342], [3.052, 12.93, 7.064], [10.242, 4.466, 1.941], [13.228, 13.923, 3.653], [8.284, 8.662, 7.405], [4.699, 3.136, 10.864], [1.457, 11.474, 12.305], [8.218, 0.157, 7.905], [4.797, 12.626, 10.494], [2.442, 10.183, 4.971], [10.889, 4.671, 6.657], [8.899, 8.712, 4.116], [7.078, 3.233, 14.505], [11.539, 7.475, 1.854], [7.815, 0.33, 12.139], [10.349, 12.582, 6.244], [1.589, 0.63, 8.376], [1.26, 0.686, 14.307], [4.147, 3.707, 6.708], [9.904, 11.429, 14.165], [9.021, 4.591, 3.951], [3.585, 11.487, 8.853], [8.845, 9.387, 0.015], [0.341, 13.281, 5.073], [12.118, 9.789, 2.168], [13.413, 12.688, 0.048], [6.16, 6.407, 5.319], [2.988, 7.417, 7.403], [2.643, 0.559, 12.412], [13.685, 11.448, 7.798], [14.057, 2.784, 1.859], [11.042, 1.104, 0.406], [13.887, 5.862, 4.223], [3.079, 4.141, 14.088], [3.176, 4.567, 9.756], [3.274, 8.011, 5.164], [0.437, 7.052, 0.207], [9.314, 1.935, 6.749], [6.643, 8.807, 12.03], [9.848, 1.142, 4.579], [1.035, 2.473, 4.922], [11.806, 14.061, 13.634], [5.338, 8.469, 10.17], [8.68, 12.189, 2.803], [6.364, 4.179, 6.222], [14.434, 5.496, 11.133], [8.556, 6.848, 8.768], [5.225, 13.859, 3.876], [3.861, 7.757, 1.012], [6.531, 11.363, 6.143], [9.523, 5.953, 13.191], [12.747, 1.001, 7.041]], "Te": [[3.569, 1.824, 5.029], [12.881, 3.507, 4.078], [11.252, 1.122, 10.308], [6.412, 4.872, 11.671], [8.159, 10.79, 9.031], [0.267, 2.425, 9.635], [6.014, 2.81, 2.165], [6.084, 6.168, 9.164], [0.347, 9.826, 3.533], [10.171, 3.545, 12.241], [11.976, 10.691, 6.096]]}}, "structure_relaxed_by_dft": {"cubic_cell_side_angstrom": 14.624, "positions_angstrom": {"Ge": [[7.986, 9.94, 2.137], [7.781, 6.677, 3.606], [14.394, 6.9, 8.98], [5.224, 12.982, 6.462], [11.604, 14.381, 5.034], [2.432, 5.956, 0.857], [6.455, 11.785, 3.899], [8.515, 4.938, 0.466], [0.305, 0.734, 6.093], [3.167, 13.135, 12.575], [13.489, 9.816, 9.333], [1.956, 8.973, 0.075], [3.459, 3.155, 1.718], [11.826, 10.843, 14.417]], "Se": [[1.162, 5.858, 7.316], [5.882, 0.355, 7.631], [5.31, 14.205, 0.655], [11.809, 7.31, 4.014], [2.572, 0.916, 1.922], [11.774, 3.973, 8.999], [2.884, 9.71, 12.633], [7.887, 13.566, 10.955], [12.878, 9.322, 12.921], [13.424, 0.574, 10.954], [2.547, 4.962, 3.013], [7.557, 13.943, 0.052], [1.834, 5.737, 11.369], [4.327, 12.217, 14.43], [7.097, 6.678, 1.313], [1.235, 10.884, 1.287], [10.22, 13.156, 10.771], [12.388, 3.06, 0.247], [9.349, 3.777, 9.604], [12.351, 7.965, 8.348], [9.008, 8.881, 11.085], [5.635, 9.961, 2.62], [0.899, 8.764, 9.914], [12.677, 10.984, 11.218], [3.467, 11.922, 7.709], [10.281, 4.496, 2.067], [13.223, 13.876, 3.339], [8.309, 8.472, 7.364], [4.563, 3.063, 10.958], [1.532, 11.526, 11.962], [8.217, 0.162, 7.657], [4.593, 13.788, 10.737], [1.967, 10.229, 5.112], [12.217, 4.992, 6.99], [8.864, 8.764, 4.022], [7.082, 3.055, 0.085], [11.407, 7.58, 1.721], [7.742, 0.539, 12.663], [10.442, 12.561, 6.079], [1.541, 0.312, 8.091], [1.005, 0.687, 0.208], [4.289, 3.675, 6.742], [9.561, 11.376, 13.888], [9.033, 4.74, 4.066], [4.851, 11.755, 9.596], [8.669, 9.307, 14.562], [0.406, 13.373, 4.763], [11.826, 9.945, 1.975], [13.035, 12.907, 14.379], [6.028, 6.524, 5.215], [3.011, 7.341, 7.284], [2.228, 0.685, 12.833], [13.769, 11.659, 7.861], [13.984, 3.01, 1.927], [10.866, 1.285, 0.765], [13.825, 6.145, 4.172], [3.055, 4.062, 14.183], [3.09, 4.475, 9.785], [3.192, 8.21, 5.141], [0.462, 7.101, 0.159], [9.121, 1.855, 6.318], [6.729, 8.857, 11.869], [9.75, 1.046, 4.186], [1.132, 2.676, 4.947], [11.231, 14.316, 13.718], [5.555, 8.308, 9.937], [8.475, 12.2, 2.682], [6.403, 4.309, 6.085], [14.222, 5.28, 10.789], [8.817, 6.562, 8.458], [4.774, 13.431, 4.151], [3.926, 7.798, 0.719], [6.949, 11.382, 6.197], [9.46, 5.608, 13.041], [12.66, 1.093, 6.698]], "Te": [[3.628, 1.827, 5.067], [12.93, 3.75, 4.295], [11.046, 0.893, 9.931], [6.341, 4.71, 11.887], [9.099, 10.36, 9.114], [0.312, 2.019, 9.547], [5.962, 2.767, 2.391], [6.342, 5.932, 9.366], [0.147, 9.893, 3.356], [10.167, 3.146, 11.908], [12.214, 10.787, 6.05]]}}, "run_times": ["melt and quench on a learned NEP in LAMMPS, and an anneal on PET-MAD-S 1.6, 6 runs (100 atoms): 1,024 to 1,385 s each on 4 vCPUs (AMD EPYC).", "r²SCAN+rVV10 relaxation in VASP, 6 runs (100 atoms): 605 to 3,662 s each on 16 vCPUs (AMD EPYC, Intel Xeon).", "r²SCAN response to a field in VASP, 4 runs (100 atoms): 1,787 to 6,020 s each on 16 vCPUs (AMD EPYC).", "r²SCAN+rVV10 force constants in VASP, 4 runs (100 atoms): 497 to 906 s each on 16 vCPUs (AMD EPYC).", "r²SCAN+rVV10 elastic constants in VASP, 5 runs (100 atoms): 820 to 1,136 s each on 16 vCPUs (AMD EPYC, Intel Xeon).", "HSE06 levels in VASP, 4 runs (100 atoms): 217 to 423 s each on 16 vCPUs (AMD EPYC).", "r²SCAN optical spectrum in VASP, 4 runs (100 atoms): 556 to 1,327 s each on 16 vCPUs (AMD EPYC).", "r²SCAN+rVV10 elastic constants in VASP, with no result: 1,285 s on 16 vCPUs (AMD EPYC)."]}